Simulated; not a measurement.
{"formula": "Mg4AgAl", "space_group": "I422", "property": "optical response and colour of a metal", "method": {"name": "r²SCAN", "program": "dft", "known_error": "In our tests on 21 metals, its reflectance near 633 nm missed the measured one by 4 percentage points in the median, but by 19 to 28 in copper, TiN and AuAl₂, and in an earlier test by 38 in VN."}, "notes": ["The spectrum is that of independent particles, without local fields or spin–orbit coupling. The free electrons' damping isn't calculated, but taken as 0.1 eV. The transitions between bands are smeared by 0.1 eV, and their lifetimes, which would smooth peaks and dips, are left out.", "A reflectance is a flat surface's at normal incidence, and the colour is that of its mirror reflection in daylight. They and ε are means over polarisations. The film is free-standing and has that mean ε, and the sunlight is AM1.5G. The sphere is far smaller than the wavelength, and a value for a range is a mean over photon energy.", "The lowest plasmon is taken as the first energy at which ε₁ rises through zero with an ε₂ under 2, or under 5 if that zero is sharp. The strongest peak of energy loss can lie far higher. Over 8 eV ε₁ often grazes zero, so the plasmon can be many eV wide, and another zero could have counted. Its energy hasn't been tested against measurement."], "structure": {"cell": {"a": 6.799, "c": 5.347}, "sites": [["Mg", "8j", 0.3396, 0.8396, 0.25], ["Ag", "2a", 0, 0, 0], ["Al", "2b", 0, 0, 0.5]], "relaxed_in": "r²SCAN", "starting_structure": "a calculated one from the Alexandria database"}, "values": {"unscreened_plasma_energy_of_free_electrons_eV": 6.34, "least_unscreened_plasma_energy_over_polarisations_eV": 6.07, "polarisation_of_plasmon_and_onset": "none, as they are those of the mean ε", "lowest_plasmon_eV": 11.06, "interband_onset_eV": null, "reflectance_percent": {"450 nm": 80, "550 nm": 81, "633 nm": 82, "650 nm": 82}, "permittivity_at_633_nm": {"ε1": -26, "ε2": 17}, "interband_ε2": {"0.5 eV": 136, "0.75 eV": 70, "1 eV": 65, "1.25 eV": 47, "1.5 eV": 29, "2 eV": 15, "3 eV": 5.9, "5 eV": 1.3}, "plasmonic_quality_−ε1/ε2_at_633_nm": 1.5, "colour_CIELAB": {"L*": 92, "a*": 0, "b*": 1, "C*": 1}, "sunlight_absorbed_by_an_opaque_piece_percent": 18, "daylight_through_a_10_nm_film_percent": 21, "width_of_hyperbolic_range_eV": 0.0, "absorption_of_a_small_sphere_in_water_um2_per_um3": {"400 to 700 nm": 9.7, "700 to 1350 nm": 1.9}, "mean_interband_ε2_from_800_to_2500_nm": 63}, "ground_state": {"method": "r²SCAN", "program": "dft", "energy_above_hull_meV_per_atom": 31, "magnetic_order": "none"}, "notes_on_the_results": {"notes": ["The free electrons' plasma energy is 6.34 eV (6.5 across c and 6.1 along c). With the transitions between bands, the lowest plasmon lies at 11.06 eV, where the mean ε₁ rises through zero and ε₂, with the free electrons' part, is 0.42.", "Up to 8 eV, the mean ε₂ of the transitions between bands has a local peak of 139 at 0.5 eV. It is already over 1 at 0.3 eV, the lowest energy that is looked at, so no onset is given. A clear window, in which it stays under 1 just above the plasmon, is looked for only where the plasmon lies under 5 eV.", "At 633 nm, depending on the polarisation, it reflects 80% across c and 84% along c, a contrast of 4 points.", "The absorption of a small sphere of it in water has no strong, clear peak between 0.5 and 5 eV, but rises to 337 μm² per μm³ by 5 eV. The sphere's plasmon needs ε₁ near −3.5 and a small ε₂."]}, "run_times": {"this_property": ["r²SCAN single point with independent-particle optics (6 atoms, 8×8×8 k-mesh, 69 bands, k·p interpolation between the k-points): 51 s on 4 vCPUs (AMD EPYC)."]}}